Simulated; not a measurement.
{"formula": "AcBi2O4Br", "space_group": "P4/mmm", "property": "Bader charges", "method": {"name": "r²SCAN, with Bader's analysis of the density", "program": "our DFT code", "known_error": "In our tests on over 100 crystals, our DFT code's and VASP's mean charges of an element differed by 0.01 e in the median, and by about 0.3 e at most, in perchlorates, where our DFT code's match a calculation with all the electrons."}, "notes": ["A Bader charge is not an oxidation state: in a salt it's usually smaller, and in an alloy it also counts how the atoms share the space.", "Our own script averages the atoms' charges, and gives any maximum of the density on a bond between two like atoms of a non-metal or metalloid to those atoms.", "The values leave out spin–orbit coupling.", "The remaining notes are on the crystal's structure and ground state.", "The gap in r²SCAN is typically 20 to 30% too narrow, by our tests.", "With spin–orbit coupling a gap in r²SCAN is usually too narrow, so it needn't be nearer the real one than the gap without."], "structure": {"cell": {"a": 4.022, "c": 9.524}, "sites": [["Bi", "2g", 0, 0, 0.2777], ["Ac", "1c", 0.5, 0.5, 0], ["O", "4i", 0, 0.5, 0.1681], ["Br", "1d", 0.5, 0.5, 0.5]], "relaxed_in": "r²SCAN", "starting_structure": "a calculated one from the Alexandria database"}, "values": {"mean_charges_e": {"Bi": 1.86, "Ac": 2.29, "O": -1.32, "Br": -0.72}, "mean_basin_volumes_Å3": {"Bi": 21.1, "Ac": 20.5, "O": 14.2, "Br": 34.7}}, "ground_state": {"method": "r²SCAN", "program": "our DFT code", "energy_above_hull_meV_per_atom": 0, "magnetic_order": "none"}, "run_times": {"this_property": ["Our DFT code, r²SCAN single point with Bader charges (8 atoms, 256 k-points): 20 s on 4 vCPUs (Intel Xeon)."]}}